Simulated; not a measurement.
{"formula": "TiPd4Pt", "space_group": "C2/m", "property": "plasma frequency and Fermi velocity", "method": {"name": "r²SCAN", "program": "The DFT code and BoltzTraP2 26.3.1", "known_error": "In our tests on 28 metals, its plasma frequencies missed the measured ones by 13% in the median and were mostly too high, most of all in the magnets Fe and FeSn, at 1.7 and 2.6 times the measured."}, "notes": ["BoltzTraP2 interpolated the bands from 1686 irreducible k-points. The sums over the Fermi surface are at 300 K, without spin–orbit coupling. The plasma frequency is Drude's, unscreened. All electrons are taken to have one mean free path λ, which isn't calculated. Correlations that make electrons heavier are left out."], "caution": "The crystal's structure or ground state is in some doubt; see the notes after the results.", "values": {"plasma_frequency_eV": 4.58, "rms_fermi_velocity_1e5_m_per_s": 4.41, "resistivity_times_mean_free_path_1e-16_ohm_m2": 11.4, "lowest_plasma_frequency_eV": 4.27, "highest_plasma_frequency_eV": 4.78, "resistivity_times_mean_free_path_along_best_axis_1e-16_ohm_m2": 10.6, "resistivity_times_mean_free_path_along_worst_axis_1e-16_ohm_m2": 12.7}, "structure": {"cell": {"a": 4.793, "b": 8.329, "c": 4.752, "beta": 109.53}, "sites": [["Ti", "2a", 0, 0, 0], ["Pd", "4g", 0, 0.3347, 0], ["Pd", "4h", 0, 0.1648, 0.5], ["Pt", "2d", 0, 0.5, 0.5]], "relaxed_in": "r²SCAN", "starting_structure": "a calculated one from the Alexandria database"}, "ground_state": {"method": "r²SCAN", "program": "dft", "energy_above_hull_meV_per_atom": 66, "magnetic_order": "none"}, "notes_on_the_results": {"notes": ["The plasma frequency is 4.78 eV at 2° from a, 4.67 along b and 4.27 at 2° from the normal to the ab plane, with a root mean square of 4.58. On their own k-mesh, these sums have 0.62 states per eV and atom at the Fermi level.", "The resistivity times λ is 10.6 × 10⁻¹⁶ Ω m² at 15° from a, 10.9 along b and 12.7 at 15° from the normal to the ab plane, with a harmonic mean of 11.4.", "The remaining notes are on the crystal's structure and ground state.", "Another structure of this formula, one built by analogy with a form of ScPd₄Pt, in space group Cmmm, lies 64 meV per atom below the crystal."]}, "run_times": {"this_property": ["r²SCAN single point with band energies (6 atoms, 8×8×8 k-mesh, bands at 256 k-points): 27 s on 4 vCPUs (Intel Xeon).", "r²SCAN single point with band energies, 5 runs (6 atoms, 8×8×8 k-mesh): from 6 s (bands at 843 k-points) to 14 s (bands at 320 k-points) on 16 vCPUs, summing to 53 s.", "BoltzTraP2, band interpolation and Boltzmann transport, 3 runs (6 atoms, 4 bands): from 4 s (256 irreducible k-points) to 12 s (1,686 irreducible k-points) on 4 vCPUs (AMD EPYC), summing to 22 s.", "Together these used 17 vCPU-minutes."]}}